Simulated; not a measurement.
{"material": "amorphous Zr₅₅Al₂₇Ni₁₈", "nominal_atomic_percent": {"Al": 27.0, "Ni": 18.0, "Zr": 55.0}, "how_its_cells_were_made": "The learned potential PET-MAD-S 1.6 cooled 6 melts of about 100 atoms (starting temperature 2100 to 2400 K) at 23 to 26 K/ps, with its pressure corrected to DFT's, to 45% of their starting temperature, and then to 300 K in a few ps. VASP, in r²SCAN at one k-point, without spin, then relaxed each glass's atoms and volume at 0 K. So fast a quench leaves more disorder than a real glass has, and the composition may really crystallise or unmix.", "cell": "Number 4 of 6. One cell's values scatter about the glass's.", "atoms_in_the_cell": {"Al": 28, "Ni": 18, "Zr": 56}, "structure": {"method": "A learned potential's quench, relaxed in r²SCAN by VASP.", "cubic_cell_side_angstrom": 12.456, "positions_angstrom": {"Al": [[11.9, 0.09, 10.13], [5.13, 3.74, 2.4], [8.19, 6.44, 10.98], [3.79, 0.96, 8.79], [7.46, 7.62, 7.51], [3.45, 1.57, 1.58], [1.34, 7.01, 11.86], [11.02, 4.41, 1.35], [2.15, 11.77, 0.5], [10.49, 5.6, 3.95], [6.88, 8.46, 5.16], [4.8, 10.86, 9.2], [3.28, 1.84, 5.86], [11.78, 8.43, 0.45], [10.83, 0.17, 3.18], [9.43, 0.58, 11.23], [11.23, 6.27, 6.57], [6.29, 7.97, 0.53], [10.48, 3.67, 6.38], [4.42, 3.41, 7.78], [5.33, 10.73, 4.92], [8.89, 12.42, 6.9], [3.46, 5.93, 7.68], [3.84, 6.38, 4.84], [9.35, 10.89, 9.58], [8.95, 11.54, 1.52], [1.51, 9.5, 7.93], [12.21, 3.76, 8.81]], "Ni": [[2.04, 7.49, 3.66], [8.99, 4.45, 0.08], [5.76, 6.22, 6.35], [4.0, 3.48, 0.29], [10.61, 11.53, 5.27], [7.72, 0.88, 2.61], [3.08, 9.36, 5.02], [2.25, 3.61, 8.83], [8.95, 7.35, 3.98], [1.71, 9.48, 11.78], [3.64, 7.7, 12.45], [0.35, 5.39, 4.64], [11.73, 7.72, 4.52], [5.49, 6.84, 11.05], [0.71, 4.69, 10.74], [11.02, 1.31, 6.04], [0.55, 11.43, 2.53], [11.87, 8.54, 7.23]], "Zr": [[1.39, 4.07, 6.42], [8.11, 11.36, 4.41], [9.83, 7.99, 8.94], [5.43, 3.89, 5.22], [4.36, 9.98, 12.1], [8.04, 4.03, 2.89], [3.04, 11.54, 6.63], [0.51, 10.18, 4.91], [11.02, 6.14, 11.35], [0.98, 1.22, 7.97], [4.58, 8.58, 6.96], [9.23, 9.13, 12.07], [3.26, 8.24, 9.79], [8.24, 5.55, 5.78], [9.59, 1.99, 1.29], [5.31, 1.26, 3.85], [7.67, 9.2, 2.54], [2.98, 11.73, 3.42], [6.22, 5.52, 8.92], [1.85, 2.04, 10.96], [6.6, 8.77, 10.0], [9.17, 6.73, 1.48], [8.61, 1.9, 4.79], [0.26, 6.41, 2.31], [9.73, 9.01, 5.85], [2.37, 3.57, 3.53], [11.6, 11.15, 7.6], [9.58, 5.02, 8.75], [6.3, 5.01, 0.2], [3.48, 6.08, 1.81], [5.99, 0.62, 6.57], [7.0, 0.54, 9.35], [7.11, 10.37, 7.43], [4.5, 0.37, 11.59], [11.31, 2.77, 11.38], [1.51, 4.1, 0.6], [8.2, 3.12, 10.57], [4.53, 8.72, 2.97], [0.44, 1.43, 1.55], [6.62, 1.94, 0.5], [6.36, 6.36, 3.25], [11.63, 11.39, 0.24], [3.34, 5.29, 10.62], [2.02, 11.43, 10.01], [10.21, 1.74, 8.57], [11.63, 3.02, 3.79], [0.81, 0.82, 4.83], [0.71, 6.54, 8.9], [5.07, 3.0, 10.47], [5.69, 11.61, 1.9], [7.46, 3.12, 7.53], [10.72, 9.56, 2.85], [12.1, 9.33, 10.24], [1.46, 7.4, 6.09], [7.22, 11.31, 11.71], [1.68, 9.19, 1.83]]}}, "density": {"method": "The volume that VASP's r²SCAN gave after the learned potential's quench.", "known_error": "Against 31 measured amorphous metals it was 3% high on average, and its root-mean-square error in a change was 9%.", "g_per_cm3": 5.95}, "resistivity": {"method": "Calculated by the Kubo–Greenwood formula, in r²SCAN without spin, by our plane-wave PAW DFT code, at 500 eV on a shifted 3×3×3 mesh. The formula's delta function is broadened to a half-width of 0.1 eV at 1/e of its height. The conductivity is averaged over the axes. The structure is VASP's relaxed one, with no thermal motion, so the temperature enters only by the Fermi function. Spin–orbit coupling, localisation beyond the cell, and a real sample's impurities, voids and surfaces are left out.", "known_error": "It narrowly missed our bar on 93 measured amorphous metals with under 40% of Mn, Fe and Co. It was about 10% low on average, and the root-mean-square error of the logarithm was 26% (32% among films), against 53% for one constant. By a split made afterwards, the 71 that are based on transition metals give 21% against 28%, with 83% of clearly different pairs in the right order, where our bar is 85%. All ten that measure over 300 µΩ cm came out at 0.4 to 0.7 of that. Only one of the 93 held nitrogen, and none was a boride or phosphide of an early transition metal.", "at_300_k_microohm_cm": 181.0, "at_other_broadenings_microohm_cm": {"0.05 eV": 192.0, "0.2 eV": 180.0, "0.4 eV": 175.0}, "notes_on_the_results": {"cautions": ["Among the checked alloys that were calculated at 100 to 200 µΩ cm, one constant did as well as this method (22%), so a small difference from another such alloy may not be real."]}}, "density_of_states": {"method": "Our sums over the same levels, in r²SCAN without spin, by our plane-wave PAW DFT code, each broadened by exp(−x²/s²) with s = 0.15 eV, and counting both spins.", "known_error": "It wasn't checked against measurements. A measured Sommerfeld coefficient is larger than the bare one, by the electrons' coupling to vibrations and spins.", "at_the_fermi_level_per_ev_and_atom": 0.82}, "run_times": ["r²SCAN ground state and Kubo–Greenwood sums in our DFT code (102 atoms): 311 s on 16 vCPUs (AMD EPYC)."]}